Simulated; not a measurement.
{"formula": "Ba3Ge2B6O16", "space_group": "P-1", "property": "Seebeck coefficient against doping and temperature", "of": {"carriers": "electrons"}, "method": {"name": "Boltzmann equation at a constant relaxation time, on r²SCAN's bands with spin–orbit coupling", "program": "The DFT code and BoltzTraP2 26.3.1", "known_error": "In our only tests with gaps over 1 eV in r²SCAN, on three oxides and TiCoSb, whose gaps reach 2.2 eV, it fell short of all 14 measured coefficients, typically by a third. Our checks add no k-points between the lines that a note describes, so a value can occasionally be off by several times what they show, above all where many bands cross near an edge, as in a supercell."}, "notes": ["Each mass is that of one parabolic band with as many electrons and the same conductivity or Seebeck coefficient.", "The values without an axis are for grains of all orientations side by side. In so low a symmetry the axes are the conductivity's principal ones, which are found anew at each doping and temperature.", "While one sign of carrier conducts, the coefficient depends on how the relaxation time changes with energy, and not on its length. The second set of values has scattering in proportion to the density of states, which in doped crystals missed measurements by more, nearly always falling short, and sometimes had the wrong sign.", "The highest power factor is sought among the dopings of 10¹⁷ to 10²¹ per cm³ that give the coefficient the carriers' own sign, and leave the Fermi level within 0.5 eV of the gap.", "Doping only moves the Fermi level in the static crystal's bands, which is crude at 10²¹ per cm³. Phonon drag and polarons are left out, and whether the crystal can be so doped or so heated isn't calculated.", "The remaining notes are on the crystal's structure and ground state.", "The gap in r²SCAN is typically 20 to 30% too narrow, by our tests."], "values": {"net_doping_per_cm3": [1e+18, 1e+19, 1e+20, 1e+21], "seebeck_coefficient_microvolt_per_K": {"300 K": [-437, -244, -87, -18], "600 K": [-529, -333, -152, -35], "900 K": [-583, -386, -197, -52]}, "seebeck_coefficient_with_scattering_by_density_of_states_microvolt_per_K": {"300 K": [-390, -199, -54, 11], "600 K": [-476, -280, -103, 7], "900 K": [-525, -328, -141, -2]}, "seebeck_coefficient_by_axis_microvolt_per_K": {"best conducting": {"300 K": [-439, -246, -89, -27], "600 K": [-533, -336, -157, -53], "900 K": [-591, -394, -207, -75]}, "second": {"300 K": [-437, -244, -86, -7], "600 K": [-526, -330, -148, -29], "900 K": [-575, -378, -187, -41]}, "third": {"300 K": [-437, -244, -87, -13], "600 K": [-528, -332, -151, -11], "900 K": [-581, -383, -194, -22]}}, "conductivity_over_relaxation_time_1e18_per_ohm_m_s": {"300 K": [0.042, 0.42, 3.9, 24], "600 K": [0.039, 0.39, 3.6, 23], "900 K": [0.035, 0.35, 3.3, 21]}, "conductivity_over_relaxation_time_by_axis_1e18_per_ohm_m_s": {"best conducting": {"300 K": [0.047, 0.47, 4.4, 32], "600 K": [0.044, 0.44, 4.2, 32], "900 K": [0.041, 0.41, 4.0, 31]}, "second": {"300 K": [0.043, 0.42, 3.9, 20], "600 K": [0.039, 0.39, 3.6, 19], "900 K": [0.035, 0.35, 3.2, 17]}, "third": {"300 K": [0.036, 0.36, 3.3, 20], "600 K": [0.033, 0.33, 3.1, 18], "900 K": [0.03, 0.3, 2.8, 17]}}, "fermi_level_above_the_conduction_band_bottom_eV": {"300 K": [-0.07, 0.0, 0.11, 0.43], "600 K": [-0.19, -0.07, 0.09, 0.42], "900 K": [-0.34, -0.16, 0.05, 0.4]}, "conductivity_mass_in_electron_masses": {"300 K": [0.67, 0.68, 0.73, 1.2], "600 K": [0.73, 0.73, 0.77, 1.2], "900 K": [0.8, 0.8, 0.84, 1.3]}, "seebeck_mass_in_electron_masses": {"300 K": [0.65, 0.65, 0.66, 0.59], "600 K": [0.66, 0.66, 0.67, 0.59], "900 K": [0.67, 0.67, 0.67, 0.59]}, "highest_power_factor_over_relaxation_time_1e10_W_per_m_K2_s": {"300 K": 3.2, "600 K": 8.4, "900 K": 14}, "doping_at_that_power_factor_per_cm3": {"300 K": 4e+19, "600 K": 1e+20, "900 K": 2e+20}, "seebeck_coefficient_at_that_power_factor_microvolt_per_K": {"300 K": -136, "600 K": -142, "900 K": -155}, "gap_of_these_bands_eV": 5.08}, "structure": {"cell": {"a": 5.107, "b": 7.649, "c": 8.636, "alpha": 77.4, "beta": 77.34, "gamma": 88.23}, "sites": [["Ba", "1a", 0, 0, 0], ["Ba", "2i", 0.1185, 0.5788, 0.7406], ["Ge", "2i", 0.2708, 0.1696, 0.558], ["B", "2i", 0.3093, 0.7559, 0.2948], ["B", "2i", 0.4604, 0.3044, 0.9729], ["B", "2i", 0.4702, 0.0918, 0.2464], ["O", "2i", 0.0178, 0.7178, 0.3717], ["O", "2i", 0.1944, 0.3221, 0.9956], ["O", "2i", 0.2673, 0.1765, 0.3556], ["O", "2i", 0.2899, 0.9555, 0.6783], ["O", "2i", 0.3668, 0.9392, 0.2034], ["O", "2i", 0.3707, 0.6333, 0.1805], ["O", "2i", 0.4129, 0.7749, 0.9027], ["O", "2i", 0.4604, 0.7031, 0.4261]], "relaxed_in": "r²SCAN", "starting_structure": "a measured one from the Crystallography Open Database"}, "ground_state": {"method": "r²SCAN", "program": "dft", "energy_above_hull_meV_per_atom": 0, "magnetic_order": "none"}, "notes_on_the_results": {"notes": ["The bands have a gap of 5.08 eV, against a gap of 5.08 eV without spin–orbit coupling.", "Within 0.3 eV of their bottom, the conduction bands have minima at Γ (one valley).", "The sums count the calculated bands' states within 1.2 eV of the band edges, with BoltzTraP2's limit on the Fermi function's argument (fd._FD_XMAX) set to 60. For the second set, our script finds the mean squared velocity at each energy in bins of 0.005 meV, on up to eight randomly shifted k-meshes.", "BoltzTraP2 interpolated the bands from 548 k-points that symmetry leaves distinct, and misses further points near the edges by about 1 meV. The crystal's lattice planes lie up to 8.2 Å apart, so each k-point near a band edge was put on a line of 16 across the zone, at right angles to those planes. As a check, the sums were repeated with lines of half as many, and with a Fourier series that is smoother from one line to the next, each time with other random shifts. That changes the given tables of Seebeck coefficients and conductivities by 1% or less, with a coefficient's size taken as at least 86 μV/K and at most 500."]}, "run_times": {"this_property": ["r²SCAN+SOC single point with band energies, 5 runs (27 atoms, 36 k-points): from 23 s (bands at 7 k-points) to 5.9 min (bands at 204 k-points) on 16 vCPUs, summing to 12 min.", "BoltzTraP2, band interpolation and Boltzmann transport, 3 runs (27 atoms, 12 bands): from 15 s to 21 s (both of those: 548 irreducible k-points) on 4 vCPUs (AMD EPYC), summing to 56 s.", "BoltzTraP2, band interpolation and search for valleys (27 atoms, 12 bands, 146 irreducible k-points): 2 s on 4 vCPUs (Intel Xeon).", "Together these used 3.4 vCPU-hours."]}}